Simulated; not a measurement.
{"formula": "Cs2RbMn2F7", "space_group": "I4/mmm", "property": "relaxed structure and formation energy", "method": {"name": "r²SCAN+U (U = 1.7 eV on Mn)", "program": "dft", "known_error": "On oxides and halides with a U in our tests, it missed measured formation enthalpies by 0.03 eV per atom and volumes by 1% on average. Its competing phases and elements may have used any of our builds. Put on one zero, their energies agreed within 0.13 meV per atom in nine of ten, but about one magnetic run in fifty ended in another state."}, "notes": ["A learned potential took the relaxation's first steps, and DFT finished it. No distortion of lower symmetry was looked for, except any that an order of spins or orbitals brings, so the crystal may be unstable against one.", "The hull is built from a list of measured and predicted phases of these elements, in the same method. Most of those were relaxed by a learned potential and then loosely by DFT, which in a few left the potential's cell as it was.", "The energies of the metals with a U, and of O₂, F₂ and Cl₂, each have a shift that is fitted to measured formation enthalpies.", "In our tests on fluorides of Cr and Co, the method favoured the metal's higher valence by about 0.2 eV per metal atom, which bears on the energy above the hull.", "A label such as F1 counts that element's sites, in the structure's order.", "The formation energy is relative to bcc Cs, bcc Rb, Mn's fitted energy and F₂'s fitted energy.", "Our list of phases has no other structure of this formula, so none was compared.", "Its gap is called direct or indirect in the zone of the magnetic cell, which is twice as large as the crystal's primitive cell and folds its bands.", "In our tests on five chlorides and bromides, the gap in r²SCAN with a U was up to 1.5 eV too narrow. We have tested no fluoride, whose gap may be several eV too narrow.", "r²SCAN+U can choose the wrong magnetic order, or give one to a crystal that really has none."], "values": {"formation_energy_eV_per_atom": -3.019, "energy_above_hull_meV_per_atom": 1, "band_gap_eV": 4.37, "gap_is_direct": false, "least_direct_gap_eV": 4.41, "density_g_per_cm3": 4.61, "volume_Å3_per_atom": 17.85, "magnetic_order": "antiferromagnetic", "kind_of_order_is_decided_in_this_method": true, "net_moment_μB_per_formula_unit": 0.0, "dimensions_of_bonding": 3, "is_polar": false, "nearest_neighbours_Å": {"Mn–F": 2.1, "Rb–F": 2.99, "Cs–F": 3.04}, "neighbours": {"Cs": "9 F (4 at 3.04, 4 at 3.08 and 1 at 3.09 Å)", "Rb": "12 F (8 at 2.99 and 4 at 3.04 Å) [RbF₁₂ cuboctahedron]", "Mn": "6 F (1 at 2.10, 1 at 2.11 and 4 at 2.15 Å) [MnF₆ octahedron]", "F1": "2 Mn at 2.11 Å (180° apart) and 4 Rb at 3.04 Å", "F2": "1 Mn at 2.10 Å and 5 Cs (4 at 3.04 and 1 at 3.09 Å)", "F3": "2 Mn at 2.15 Å (178° apart), 2 Rb at 2.99 Å and 2 Cs at 3.08 Å"}, "shortest_distances_of_other_pairs_Å": {"Rb–Mn": 3.7, "Cs–Mn": 3.74}, "lowest_mixture_of_other_formulas": [{"formula": "Cs2MnF4", "space_group": "I4/mmm", "share_of_atoms": 0.583, "formation_energy_eV_per_atom": -3.004, "structure_is_from": "the Materials Project"}, {"formula": "RbMnF3", "space_group": "Pm-3m", "share_of_atoms": 0.417, "formation_energy_eV_per_atom": -3.043, "structure_is_from": "the Materials Project"}], "energy_above_that_mixture_meV_per_atom": 1}, "structure": {"cell": {"a": 4.298, "c": 23.181}, "sites": [["Cs", "4e", 0, 0, 0.1849], ["Rb", "2a", 0, 0, 0], ["Mn", "4e", 0, 0, 0.4089], ["F", "2b", 0, 0, 0.5], ["F", "4e", 0, 0, 0.3181], ["F", "8g", 0, 0.5, 0.0899]], "relaxed_in": "r²SCAN+U (U = 1.7 eV on Mn)", "before_relaxation": {"source": "a calculated one from the Alexandria database", "space_group": "I4/mmm", "cell": {"a": 4.362, "c": 23.521}, "sites": [["Cs", "4e", 0, 0, 0.1848], ["Rb", "2a", 0, 0, 0], ["Mn", "4e", 0, 0, 0.4087], ["F", "2b", 0, 0, 0.5], ["F", "4e", 0, 0, 0.3178], ["F", "8g", 0, 0.5, 0.0902]]}}, "notes_on_the_results": {"notes": ["Through its 6 F, Mn shares corners with 5 Mn (Mn–F–Mn 178 to 180°). That count leaves out Cs and Rb.", "The relaxed crystal is itself among the listed phases, one from Alexandria.", "Occupations of the d shells' natural orbitals, out of 1 for each spin, with U = 1.7 eV on Mn: Mn, majority 1.00 × 3, 0.99 × 2 and minority 0.08, 0.07, 0.03 × 2, 0.02."]}, "run_times": {"relaxation_and_ground_state": ["The learned potential PET-OMat, first guess at the structure, which DFT may not use (12 atoms): 15 s on 4 vCPUs (Intel Xeon).", "r²SCAN+U single point, 12 runs (spin-polarised): from 6 s (12 atoms, 25 k-points, light settings) to 22 s (12 atoms, 200 k-points) on 4 vCPUs (Intel Xeon), summing to 2.4 min.", "r²SCAN+U single point, 3 runs (24 atoms, spin-polarised): from 4 s (36 k-points, light settings) to 10 s (100 k-points) on 16 vCPUs (AMD EPYC), summing to 18 s.", "r²SCAN+U relaxation (12 atoms, 49 k-points, spin-polarised, 5 steps): 18 s on 4 vCPUs (Intel Xeon).", "r²SCAN+U single point with band energies, 2 runs (24 atoms, 100 k-points, spin-polarised): 15 s (bands at 30 k-points) and 46 s (bands at 49 k-points) on 16 vCPUs.", "Together these used 33 vCPU-minutes."]}}